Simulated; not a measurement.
{"formula": "Mg4Ag3Bi", "space_group": "R-3m", "property": "plasma frequency and Fermi velocity", "method": {"name": "r²SCAN", "program": "The DFT code and BoltzTraP2 26.3.1", "known_error": "In our tests on 28 metals, its plasma frequencies missed the measured ones by 13% in the median and were mostly too high, most of all in the magnets Fe and FeSn, at 1.7 and 2.6 times the measured."}, "notes": ["BoltzTraP2 interpolated the bands from 144 irreducible k-points. The sums over the Fermi surface are at 300 K, without spin–orbit coupling. The plasma frequency is Drude's, unscreened. All electrons are taken to have one mean free path λ, which isn't calculated. Correlations that make electrons heavier are left out."], "values": {"plasma_frequency_eV": 5.86, "rms_fermi_velocity_1e5_m_per_s": 9.93, "resistivity_times_mean_free_path_1e-16_ohm_m2": 14.9, "lowest_plasma_frequency_eV": 5.75, "highest_plasma_frequency_eV": 6.08, "resistivity_times_mean_free_path_along_best_axis_1e-16_ohm_m2": 14.3, "resistivity_times_mean_free_path_along_worst_axis_1e-16_ohm_m2": 15.3}, "structure": {"cell": {"a": 4.705, "c": 25.769}, "sites": [["Mg", "6c", 0, 0, 0.1107], ["Mg", "6c", 0, 0, 0.3731], ["Ag", "3a", 0, 0, 0], ["Ag", "6c", 0, 0, 0.2664], ["Bi", "3b", 0, 0, 0.5]], "relaxed_in": "r²SCAN", "starting_structure": "a calculated one from the Alexandria database"}, "ground_state": {"method": "r²SCAN", "program": "dft", "energy_above_hull_meV_per_atom": 78, "magnetic_order": "none"}, "notes_on_the_results": {"notes": ["The plasma frequency is 5.75 eV in the ab plane and 6.08 along c, with a root mean square of 5.86. On their own k-mesh, these sums have 0.27 states per eV and atom at the Fermi level.", "The resistivity times λ is 15.3 × 10⁻¹⁶ Ω m² in the ab plane and 14.3 along c, with a harmonic mean of 14.9."]}, "run_times": {"this_property": ["r²SCAN single point with band energies (8 atoms, 338 k-points, bands at 58 k-points): 22 s on 4 vCPUs (AMD EPYC).", "r²SCAN single point with band energies, 2 runs (8 atoms, 338 k-points): 7 s (bands at 144 k-points) and 17 s (bands at 320 k-points) on 16 vCPUs (AMD EPYC).", "BoltzTraP2, band interpolation and Boltzmann transport, 2 runs (8 atoms, 4 bands): 11 s (58 irreducible k-points) and 16 s (144 irreducible k-points) on 4 vCPUs (AMD EPYC).", "Together these used 9.7 vCPU-minutes."]}}